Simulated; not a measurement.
{"material": "A free film of monoclinic (P2₁/c) ZrO2 with (011) faces, 8 layers of cations thick, at its crystal's own lattice, with 1 × (O added as a peroxide) on each face of the cell", "series": ["A free film of monoclinic (P2₁/c) ZrO2 with (011) faces, 8 layers of cations thick, at its crystal's own lattice, with both faces ended alike. What changes is the ending.", "A free film of a compound in the phase monoclinic (P2₁/c) with (011) faces, 8 layers of cations thick, at its crystal's own lattice, with 1 × (O added as a peroxide) on each face of the cell. What changes is the compound.", "A free film of monoclinic (P2₁/c) ZrO2 with (011) faces, 8 layers of cations thick, at its crystal's own lattice, with n × (O added as a peroxide) on each face of the cell. What changes is the number n.", "A free film of ZrO2 with faces that come from the fluorite cube's {110}, 8 layers of cations thick, at its crystal's own lattice, with 1 × (O added as a peroxide) on each face of the cell. What changes is the phase and its face."], "method": "Plane-wave PAW DFT in VASP 6.6.1, with static nuclei and a 600 eV cutoff, on a neutral periodic film of Zr16O34 with 14 Å of vacuum and a dipole correction. It was cut from the crystal's r²SCAN+rVV10 structure (indexed on a cell of 5.130, 5.234 and 5.291 Å at 90.0°, 99.1° and 90.0°), with a face of 5.130 × 7.442 Å at 83.5°. Energies are on a 3×1 k-mesh that is shifted off Γ. Levels are on a 2×2 one with Γ, which can miss a band's edge, and so are HSE06's energies, as differences from r²SCAN+rVV10's. One-shot HSE06 is HSE06's energy and levels on r²SCAN+rVV10's orbitals, without self-consistency. There is no vibrational energy, substrate or electrode. The learned potential PET-MAD, with an electrostatic term of ours, relaxed 369 arrangements of a face on 1 cut of the crystal, with the inside held, and then 40 whole films. It also relaxed 2 starts made from the forms that like films take at another thickness or strain, in a smaller cell or in a like compound. With steps from PET-MAD, r²SCAN+rVV10 relaxed 5 structures, and this is the lowest that keeps the phase. The others ended +0.00, +0.00, +0.00 and +0.00 eV from it. No larger cell was searched, and no other phase unless this film or a like one fell into it. Every atom was free, with no symmetry. The other functionals' values are single points on that structure and on its crystal's. By our own marks, a film keeps its phase if at most a twentieth of its middle layers' bonds break, as few are new, and as vectors they lie within 0.42 Å of the crystal's on average. A bond that moves by over 1.2 Å counts as broken.", "known_errors": ["We have no measured energy for this sort of ending.", "The crystals' ionisation energies in HSE06, one-shot or self-consistent, against 9 from photoemission on oxides and GaN: 7% off on average (our mark is 10%), and 3 are too large in size; the changes between them are 71% off (mark 50%), and 24 of 27 go the right way. This missed our marks.", "A search with twice the effort, from another seed, found a lower form, by over 0.02 J/m², in 3 of 34 films with an ending or moved ions that keep their phase. The largest gain was 0.09 J/m², or 8% of their mean surface energy.", "The records give the forms so found, but a film with no such start may have missed as much.", "In PBEsol, Quantum ESPRESSO's energies for each area differ from VASP's by 1.1% on average, in 82 of our bare films.", "On average over the 319 of our bare ZrO2 films that had both, one-shot HSE06 differs from self-consistent HSE06 by 0.2% in the energy for each area, +0.05 eV (+0.6%) in the ionisation energy and +0.12 eV (+2.4%) in the gap."], "thickness_at_the_crystal's_density_nm": 1.48, "r²SCAN+rVV10_phase": "Of the 78 bonds that its middle has as cut, it has broken 0, and it has made 0 new. As vectors they lie 0.07 Å from the crystal's. The coordination there is 6.8. So it keeps its phase.", "energies": {"about": "The film's energy over that of its crystal and the gases, for the area of its two faces, so it's their mean. The cell takes up 1 O2, as free molecules at 0 K.", "surface_energy_J_per_m2": {"r²SCAN+rVV10": 1.806, "r²SCAN": 1.629, "PBEsol": 1.49, "LDA": 1.605, "one-shot HSE06": 1.589, "HSE06": 1.585, "spread_as_percent_of_the_main_value": 17}, "the_compound's_usual_phase": "monoclinic (P2₁/c)", "the_film's_energy_over_that_phase's_crystal_and_the_gases_meV_per_cation": {"r²SCAN+rVV10": 534.5, "r²SCAN": 482.2, "PBEsol": 440.9, "LDA": 474.9, "one-shot HSE06": 470.3, "HSE06": 469.0}, "coverage": "2.64 × (O added as a peroxide) per nm²", "energy_of_the_change_from_the_bare_film_eV": {"for": "each (O added as a peroxide)", "r²SCAN+rVV10": 0.011, "r²SCAN": 0.095, "PBEsol": -0.001, "LDA": -0.2, "one-shot HSE06": 0.244, "HSE06": 0.234, "methods_agree_on_the_sign": "no"}}, "r²SCAN+rVV10_stress": {"about": "The film's stress beyond its crystal's, as the mean of its two faces. It's positive where a face would shrink, and x is along the cell's first axis.", "surface_stress_N_per_m": {"xx": -0.13, "yy": 3.75, "xy": 0.69}}, "levels_eV": {"the_top's_vacuum_over_the_bottom's": {"r²SCAN+rVV10": -0.01, "r²SCAN": -0.01, "PBEsol": -0.01, "LDA": -0.01, "HSE06": -0.01}, "about_the_edges": "Against the vacuum beside each face. The film's own edges are its last filled and first empty levels, wherever in the film they lie. The crystal's edges are those of the bulk, placed by the mean potential at the middle layers' cations, so they leave out surface states and confinement.", "the_film's_own_edges": {"r²SCAN+rVV10": {"top": {"ionisation_energy": 6.88, "electron_affinity": 3.0}, "bottom": {"ionisation_energy": 6.89, "electron_affinity": 3.01}, "gap": 3.88}, "one-shot HSE06": {"top": {"ionisation_energy": 7.73, "electron_affinity": 2.56}, "bottom": {"ionisation_energy": 7.74, "electron_affinity": 2.58}, "gap": 5.16}, "HSE06": {"top": {"ionisation_energy": 7.71, "electron_affinity": 2.64}, "bottom": {"ionisation_energy": 7.72, "electron_affinity": 2.65}, "gap": 5.07}}, "the_crystal's_edges": {"r²SCAN+rVV10": {"top": {"ionisation_energy": 7.25, "electron_affinity": 3.1}, "bottom": {"ionisation_energy": 7.26, "electron_affinity": 3.11}, "gap": 4.15}, "one-shot HSE06": {"top": {"ionisation_energy": 7.98, "electron_affinity": 2.67}, "bottom": {"ionisation_energy": 7.99, "electron_affinity": 2.68}, "gap": 5.31}, "HSE06": {"top": {"ionisation_energy": 7.96, "electron_affinity": 2.74}, "bottom": {"ionisation_energy": 7.97, "electron_affinity": 2.75}, "gap": 5.22}}, "change_in_the_crystal's_ionisation_energy_from_the_bare_film_as_the_faces'_mean": {"r²SCAN+rVV10": 0.96, "one-shot HSE06": 0.96, "HSE06": 1.03, "methods_agree_on_the_sign": "yes"}, "a_triplet's_energy_over_this_state_in_r²SCAN+rVV10": "about 3.4. "}, "r²SCAN+rVV10_structure": {"about": "Coordinations are Hoppe's effective ones, with their weighted bond lengths. An anion's charge is Bader's, with its hydrogens'. A face's anions are those down to 1.2 Å under its outer layer of cations.", "space_group_within_0.05_A": "P-1", "its_cut_leaves_two_like_faces": true, "the_crystal": {"coordination": 6.7, "bond_A": 2.143, "bader_charge_e": 2.67, "anions": ["4 O on 3 cations at 2.10 Å, -1.31 e", "4 O on 4 cations at 2.21 Å, -1.36 e"]}, "layers_of_cations_from_the_top": {"coordination": [5.9, 6.3, 6.8, 6.7, 6.7, 6.8, 6.3, 5.9], "bond_A": [2.116, 2.137, 2.147, 2.145, 2.145, 2.147, 2.136, 2.116], "bader_charge_e": [2.61, 2.66, 2.68, 2.67, 2.67, 2.68, 2.66, 2.61]}, "spacings_between_them_A": [1.403, 2.19, 1.544, 2.151, 1.544, 2.19, 1.403], "their_changes_from_the_crystal's_percent": [-9.6, 2.1, -0.5, 0.3, -0.5, 2.1, -9.6], "each_face's_anions_and_any_foreign_ones_inside": {"top": ["1 O on 2 cations at 1.97 Å, -1.20 e", "3 O on 3 cations at 2.12 Å, -1.32 e", "1 O of a peroxide on 2 cations at 2.25 Å, -0.64 e", "1 O of a peroxide on 3 cations at 2.33 Å, -0.76 e"], "bottom": ["1 O on 2 cations at 1.97 Å, -1.20 e", "3 O on 3 cations at 2.12 Å, -1.32 e", "1 O of a peroxide on 2 cations at 2.26 Å, -0.64 e", "1 O of a peroxide on 3 cations at 2.33 Å, -0.76 e"]}, "cell_A": [[5.13, 0.0, 0.0], [0.84, 7.395, 0.0], [0.0, 0.0, 29.3]], "fractional_positions": {"O": "0.6448 0.1443 0.7606; 0.2461 0.5004 0.7287; 0.8694 0.1471 0.7287; 0.7440 0.6604 0.7195; 0.2486 0.8696 0.6956; 0.4358 0.1746 0.6789; 0.9167 0.3720 0.6589; 0.8178 0.8941 0.6541; 0.4442 0.5254 0.6488; 0.3193 0.9938 0.6025; 0.9521 0.6303 0.5989; 0.8547 0.1474 0.5927; 0.3469 0.3454 0.5657; 0.5037 0.6661 0.5608; 0.9970 0.8675 0.5324; 0.8950 0.3861 0.5283; 0.5287 0.0130 0.5224; 0.4006 0.4979 0.4778; 0.0343 0.1248 0.4718; 0.9323 0.6433 0.4677; 0.4255 0.8448 0.4393; 0.5824 0.1655 0.4345; 0.0747 0.3635 0.4074; 0.9773 0.8806 0.4012; 0.6101 0.5170 0.3976; 0.4853 0.9855 0.3513; 0.1118 0.6167 0.3461; 0.0128 0.1389 0.3412; 0.4940 0.3362 0.3212; 0.6810 0.6413 0.3045; 0.1856 0.8505 0.2807; 0.0605 0.3634 0.2714; 0.6834 0.0104 0.2714; 0.2843 0.3672 0.2394", "Zr": "0.6022 0.9315 0.7133; 0.5931 0.3973 0.7109; 0.0802 0.6305 0.6737; 0.0943 0.1012 0.6548; 0.6807 0.4254 0.5956; 0.6913 0.8797 0.5833; 0.1630 0.1319 0.5410; 0.1665 0.5904 0.5326; 0.7627 0.9205 0.4675; 0.7663 0.3790 0.4591; 0.2379 0.6312 0.4168; 0.2486 0.0854 0.4045; 0.8354 0.4098 0.3454; 0.8493 0.8804 0.3264; 0.3363 0.1134 0.2892; 0.3275 0.5793 0.2868"}}, "run_times": ["a crystal's r²SCAN+rVV10 relaxation in VASP, with steps from PET-MAD (12 atoms): 274 s on 16 vCPUs (AMD EPYC).", "a search of the faces with the learned potential PET-MAD, 5 runs (48 to 50 atoms): 86 to 238 s each on 16 vCPUs (AMD EPYC).", "a film's r²SCAN+rVV10 relaxation in VASP, with steps from PET-MAD, 8 runs (48 to 50 atoms): 358 to 2,501 s each on 16 vCPUs (AMD EPYC, Intel Xeon).", "relaxations with the learned potential PET-MAD, 4 runs (48 to 50 atoms): 30 to 54 s each on 8 vCPUs (AMD EPYC, Intel Xeon).", "a film's single points in VASP, in r²SCAN+rVV10, r²SCAN, PBEsol and the LDA, with Bader's charges by critic2, 2 runs (48 to 50 atoms): 930 to 1,017 s each on 16 vCPUs (AMD EPYC).", "a film's r²SCAN+rVV10 single point in VASP, as a triplet (50 atoms): 2,784 s on 16 vCPUs (AMD EPYC).", "a film's one-shot HSE06 single point in VASP, after one in r²SCAN+rVV10, 2 runs (48 to 50 atoms): 869 to 877 s each on 16 vCPUs (AMD EPYC).", "a film's HSE06 single point in VASP, after one in r²SCAN+rVV10, 2 runs (48 to 50 atoms): 4,345 to 4,744 s each on 32 vCPUs (AMD EPYC).", "a crystal's single points in VASP, in r²SCAN+rVV10, r²SCAN, PBEsol and the LDA, with Bader's charges by critic2 (12 atoms): 224 s on 8 vCPUs (AMD EPYC).", "a crystal's one-shot HSE06 single point in VASP, after one in r²SCAN+rVV10, 2 runs (12 atoms): 176 to 197 s each on 8 vCPUs (AMD EPYC).", "a crystal's HSE06 single point in VASP, after one in r²SCAN+rVV10, 2 runs (12 atoms): 1,148 to 1,175 s each on 32 vCPUs (AMD EPYC).", "a crystal's single points in VASP, in r²SCAN+rVV10, r²SCAN, PBEsol and the LDA, with Bader's charges by critic2 (12 atoms): 179 s on 16 vCPUs (AMD EPYC).", "a molecule's r²SCAN+rVV10 relaxation in VASP, with steps from PET-MAD, and its single points in the other functionals (2 atoms): 832 s on 16 vCPUs (AMD EPYC)."]}